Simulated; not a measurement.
{"formula": "Zr6AlTe2", "space_group": "P-62m", "property": "relaxed structure and formation energy", "method": {"name": "r²SCAN", "program": "dft", "known_error": "On compounds other than oxides and halides in our tests, it missed measured formation enthalpies by 0.06 eV per atom and volumes by 1.6% on average. Its competing phases and elements may have used one too. Put on one zero, their energies agreed within 0.13 meV per atom in nine of ten, but about one magnetic run in fifty ended in another state."}, "notes": ["A learned potential took the relaxation's first steps, and DFT finished it. No distortion of lower symmetry was looked for, except any that an order of spins or orbitals brings, so the crystal may be unstable against one.", "The values with spin–orbit coupling rest on a further run, with no atom moved. All the others leave it out.", "The hull is built from a list of measured and predicted phases of these elements, in the same method. Most of those were relaxed by a learned potential and then loosely by DFT, which in a few left the potential's cell as it was.", "In our tests the cohesive energies of 22 transition metals missed by 0.4 eV per atom on average, and a compound carries its elements' errors in proportion.", "The states at the Fermi level are averaged over about 0.1 eV.", "A label such as Zr1 counts that element's sites, in the structure's order.", "The formation energy is relative to ω-Zr (lower in r²SCAN than its usual form), fcc Al and trigonal Te.", "Our list of phases has no other structure of this formula, so none was compared."], "values": {"formation_energy_eV_per_atom": -0.634, "energy_above_hull_meV_per_atom": 5, "cohesive_energy_eV_per_atom": 5.33, "band_gap_eV": 0.0, "states_at_fermi_level_per_eV_per_atom": 0.76, "unenhanced_sommerfeld_coefficient_mJ_per_K2_per_mol_of_atoms": 1.79, "density_g_per_cm3": 6.92, "volume_Å3_per_atom": 22.13, "magnetic_order": "none", "formation_energy_with_spin_orbit_eV_per_atom": -0.63, "band_gap_with_spin_orbit_eV": 0.0, "states_at_fermi_level_with_spin_orbit_per_eV_per_atom": 0.75, "dimensions_of_bonding": 3, "is_polar": false, "nearest_neighbours_Å": {"Zr–Al": 2.72, "Zr–Te": 2.93}, "neighbours": {"Zr1": "4 Te at 3.05 Å, 1 Al at 3.09 Å and 6 Zr (2 at 3.32 and 4 at 3.35 Å)", "Zr2": "2 Al at 2.72 Å, 2 Te at 2.93 Å and 8 Zr (2 at 3.21, 2 at 3.32 and 4 at 3.35 Å)", "Al": "9 Zr (6 at 2.72 and 3 at 3.09 Å) [tricapped trigonal prism]", "Te": "9 Zr (3 at 2.93 and 6 at 3.05 Å)"}, "shortest_distances_of_other_pairs_Å": {"Al–Al": 3.98}, "lowest_mixture_of_other_formulas": [{"formula": "Zr3Te", "space_group": "I-4", "share_of_atoms": 0.508, "formation_energy_eV_per_atom": -0.577, "structure_is_from": "the Materials Project"}, {"formula": "Zr5Al2Te2", "space_group": "Cmce", "share_of_atoms": 0.429, "formation_energy_eV_per_atom": -0.761, "structure_is_by_analogy": true}, {"formula": "Zr3Al", "space_group": "Pm-3m", "share_of_atoms": 0.064, "formation_energy_eV_per_atom": -0.309, "structure_is_from": "the Materials Project"}], "energy_above_that_mixture_meV_per_atom": 5}, "structure": {"cell": {"a": 7.597, "c": 3.984}, "sites": [["Zr", "3f", 0.4066, 0, 0], ["Zr", "3g", 0.7559, 0, 0.5], ["Al", "1a", 0, 0, 0], ["Te", "2d", "1/3", "2/3", 0.5]], "relaxed_in": "r²SCAN", "before_relaxation": {"source": "a calculated one from the Alexandria database", "space_group": "P-62m", "cell": {"a": 7.617, "c": 3.982}, "sites": [["Zr", "3f", 0.4059, 0, 0], ["Zr", "3g", 0.7553, 0, 0.5], ["Al", "1a", 0, 0, 0], ["Te", "2d", "1/3", "2/3", 0.5]]}}, "notes_on_the_results": {"notes": ["Through its 4 Te, Zr1 shares edges with 8 Zr, and corners with 16 Zr (Zr–Te–Zr 68 to 139°). Through its 2 Te, Zr2 shares edges with 2 Zr, and corners with 12 Zr (Zr–Te–Zr 68 to 139°). That count leaves out Al.", "The relaxed crystal is itself among the listed phases, one from Alexandria.", "No lower state came from starting with parallel or opposed spins."]}, "run_times": {"relaxation_and_ground_state": ["The learned potential PET-MAD, first guess at the structure, which DFT may not use (9 atoms): 25 s on 4 vCPUs (AMD EPYC).", "r²SCAN single point, 10 runs (9 atoms): from 10 s (225 k-points, light settings) to 39 s (225 k-points, spin-polarised, light settings) on 4 vCPUs (AMD EPYC), summing to 3.4 min.", "r²SCAN single point, 4 runs (18 atoms, spin-polarised, light settings): from 20 s (5×5×5 k-mesh) to 46 s (162 k-points) on 16 vCPUs (AMD EPYC), summing to 2.2 min.", "r²SCAN relaxation (9 atoms, 250 k-points, 5 steps): 25 s on 4 vCPUs (AMD EPYC).", "r²SCAN single point with band energies (9 atoms, 270 k-points, bands at 128 k-points): 16 s on 16 vCPUs (AMD EPYC).", "r²SCAN single point with density of states (9 atoms, 128 k-points, 1,024-point k-mesh for the density of states): 26 s on 4 vCPUs (AMD EPYC).", "r²SCAN+SOC single point with density of states (9 atoms, 128 k-points, 1,024-point k-mesh for the density of states): 32 s on 16 vCPUs (AMD EPYC).", "Together these used 67 vCPU-minutes."]}}